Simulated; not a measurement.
{"formula": "GaAl7N8", "space_group": "Cm", "property": "vacancy", "of": {"defect": "Ga vacancy", "charge": 0}, "method": {"name": "r²SCAN supercell, relaxed in a fixed cell", "program": "dft", "known_error": "In 25 pure metals the vacancy's energy was 0.3 eV from the measured one on average and up to 1.1 eV off, and five vacancies other than O's in compounds with a gap were 0.2 to 1.1 eV too low; no alloy or metallic compound was checked, and of magnetic compounds only two oxides, whose O vacancies were 0.3 and 0.9 eV too high."}, "notes": ["It is in a supercell of 96 atoms that repeats every 10.0 Å.", "In the compound the chemical potential of Ga is at most its element's, and wherever it is lower, the vacancy costs less by as much.", "Only the neutral defect was calculated, though in a crystal with a gap a charged one may cost less.", "The remaining notes are on the crystal's structure and ground state.", "The gap in r²SCAN is typically 20 to 30% too narrow, by our tests."], "caution": "Some of these results are doubtful; see the notes after them.", "values": {"formation_energy_with_its_atom_put_in_its_element_eV": 7.54, "the_same_with_no_atom_moved_eV": 8.0, "element_as": "α-Ga (space group Cmce)", "change_of_net_moment_muB": 3.0}, "structure": {"cell": {"a": 10.018, "b": 6.231, "c": 7.364, "beta": 132.88}, "sites": [["Ga", "2a", 0, 0, 0], ["Al", "2a", 0.0854, 0, 0.6667], ["Al", "2a", 0.5012, 0, 0.0005], ["Al", "2a", 0.5827, 0, 0.666], ["Al", "4b", 0.2511, 0.2502, 0.5007], ["Al", "4b", 0.3348, 0.2494, 0.1681], ["N", "2a", 0.3109, 0, 0.0007], ["N", "2a", 0.3929, 0, 0.6667], ["N", "2a", 0.8053, 0, 1], ["N", "2a", 0.8928, 0, 0.6602], ["N", "4b", 0.0613, 0.2506, 0.5007], ["N", "4b", 0.1471, 0.2547, 0.1709]], "relaxed_in": "r²SCAN", "starting_structure": "an ordered model of a disordered alloy, made by putting other elements into a structure from the Materials Project or the Crystallography Open Database and relaxing it with the learned potential PET-OMat"}, "ground_state": {"method": "r²SCAN", "program": "dft", "energy_above_hull_meV_per_atom": 3, "magnetic_order": "none"}, "notes_on_the_results": {"notes": ["Relaxing moves the nearest atoms: 4 N by 0.14 Å outwards on average.", "The crystal's gap in r²SCAN is 4.47 eV, and the vacancy leaves 1.0 electrons in it, about 0.3 eV above the valence band, and 3.0 empty states in it, about 1.4 eV above the valence band.", "Many real oxides, nitrides and halides trap a hole on one or two anions beside a cation's vacancy, and a functional without exact exchange tends to spread it. So such a vacancy's empty levels may lie much deeper in the gap, and nothing here shows that it is a shallow acceptor.", "A learned potential (PET-OMat) gave DFT its first guess, and found no other low minimum by pushing the atoms around this vacancy. Four further starting structures for DFT had a new bond between two of the vacancy's anions. Those gave no clearly lower form. Also relaxed: the same site from a starting structure with bonded anions, 2.64 eV higher (its largest move is N's 0.95 Å, its shortest new contact is N–N at 1.40 Å and its highest filled level lies about 1.2 eV above the valence band); the same site from a starting structure with bonded anions, 2.69 eV higher (its largest move is N's 0.99 Å, its shortest new contact is N–N at 1.41 Å and its highest filled level lies about 1.2 eV above the valence band)."]}, "run_times": {"this_property": ["The learned potential PET-OMat, relaxations of a supercell with a vacancy (95 atoms, 1 defect position): 54 s on 16 vCPUs (AMD EPYC).", "r²SCAN relaxation in a fixed cell, 11 runs (6 k-points): from 20 s (96 atoms, 5 steps) to 52 s (95 atoms, 11 steps) on 16 vCPUs (AMD EPYC), summing to 7.5 min.", "r²SCAN single point, 15 runs (95 atoms, spin-polarised): from 23 s (6 k-points) to 67 s (3×3×3 k-mesh) on 16 vCPUs (AMD EPYC), summing to 7.8 min.", "r²SCAN single point, 2 runs (16 atoms): 11 s (36 k-points) and 22 s (162 k-points) on 4 vCPUs (AMD EPYC).", "Together these used 4.4 vCPU-hours.", "Its runs, timed or not, include those on the perfect crystal, but not any shared ones behind its element's energy."]}}